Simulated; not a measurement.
{"formula": "CdGeAsP", "space_group": "I2_12_12_1", "property": "point defect", "of": {"defect": "O on P's site"}, "method": {"name": "r²SCAN supercell at one k-point, searched from several starting structures in PBEsol, corrected for its size, and set against HSE06's band edges", "program": "VASP 6.6.1, with our DFT code for the band edges and the permittivity, and pydefect 0.10.1 for the correction"}, "notes": ["Charges from +1 to −1 were calculated, in a supercell of 48 atoms whose images lie 10.8 Å apart. There, at one mean-value k-point, away from Γ, VASP relaxed nine defect structures with PBEsol, and then, with r²SCAN, the best at each charge that the defect held. A relaxation stops, often at its first step in the second functional, once it is predicted to gain under 4 meV more in the first or 8 meV in the second, and that gain is counted. One that runs out of steps may have up to 50 meV left. The size correction (after Kumagai and Oba) uses a static permittivity of 14.8 to 14.9 by axis.", "O₂ is taken as no richer than at 1000 K and 1 bar, and all else is at 0 K.", "Only the nearest neighbours are listed, so longer bonds may be left out."], "values": {"host_band_gap_eV": 1.05, "stable_charges": [1, -1], "transition_levels": [{"charges": "+1/-1", "above_valence_band_eV": 0.7, "below_conduction_band_eV": 0.35}], "formation_energy_with_fermi_level_at_valence_band_top_eV": {"+1": 1.38, "-1": 2.78}, "formation_energy_with_fermi_level_in_mid_gap_eV": 1.9, "growth_for_these_energies": {"favours_the_defect": "most", "chemical_potentials_from_elements_at_0_K_eV": {"O": -3.23, "P": -0.27}, "in_equilibrium_with": ["the phases into which the crystal would decompose, in its place", "elemental Ge", "solid CdGeAs₂ from the Materials Project", "solid CdGeP₂ from the Materials Project", "solid Cd₃As₂ from the Materials Project", "solid Cd₂P₂O₇ from the Materials Project"]}}, "structure": {"cell": {"a": 5.821, "b": 5.907, "c": 11.077}, "sites": [["Cd", "4c", 0, 0.25, 0.1162], ["Ge", "4c", 0, 0.25, 0.622], ["As", "4a", 0.2748, 0, 0.25], ["P", "4b", 0.25, 0.5369, 0]], "relaxed_in": "r²SCAN", "starting_structure": "a calculated one from the Materials Project"}, "ground_state": {"method": "r²SCAN", "program": "our DFT code", "energy_above_hull_meV_per_atom": 6, "magnetic_order": "none"}, "notes_on_the_results": {"notes": ["Aligned by the mean electrostatic potential, HSE06's valence-band top lies 0.21 eV below r²SCAN's, and its conduction-band bottom 0.16 eV above r²SCAN's, whose gap is 0.68 eV with the supercell's settings. Unless it is said below, a deep level stays put while those edges move, so its depth changes by that edge's shift.", "The level (+1/−1) takes more than one electron at once (negative U), and there the charge 0 lies 0.35 eV higher by a hydrogen-like estimate.", "At a charge of +1, it has 2 Ge at 1.88 Å, where P had 2 Ge at 2.35 Å and 2 Cd at 2.58 Å (of which 2 Cd are now 3.25 to 3.31 Å away), and lies 0.5 Å off the site. At a charge of −1, it has 1 Ge at 1.80 Å and 2 Cd at 2.27 to 2.36 Å, where P had 2 Ge at 2.35 Å and 2 Cd at 2.58 Å (of which 1 Ge is now 2.89 Å away), and lies 0.8 Å off the site.", "These energies put the crystal 6 meV per atom above its competing phases of other formulas, which is within the functional's error, so it is taken as level with them, which narrows the chemical potentials' range or fixes them.", "The remaining notes are on the crystal's structure and ground state.", "At its size, the gap in r²SCAN is typically 20 to 40% too narrow, by our tests, and can be under half the real one."], "on_the_method": {"known_error": "Twenty donors' levels were 0.15 eV from measured ones on average, but the seven deeper than 0.1 eV were 0.4 off and the worst 1.4; formation energies were 0.5 eV off for Schottky and Frenkel pairs, nearly all in halides, and a like calculation of neutral oxygen vacancies was 0.8 eV off."}}, "run_times": {"this_property": ["Our DFT code, r²SCAN single point (8 atoms, 48 k-points): 10 s on 4 vCPUs (Intel Xeon Platinum 8259CL).", "Our DFT code, HSE06 single point with band energies (8 atoms, 75 k-points, bands at 3 k-points): 67 s on 16 vCPUs (AMD EPYC).", "Our DFT code, r²SCAN single point with band energies (8 atoms, 5×5×5 k-mesh, bands at 4 k-points): 13 s on 4 vCPUs (Intel Xeon).", "Our DFT code, r²SCAN DFPT Γ-point phonons, permittivity and Born charges with their ground state (8 atoms, 200 k-points, further k-points of its own for the field's response): 2.5 min on 16 vCPUs (AMD EPYC).", "pydefect, finite-size charge corrections, 8 runs: 2 s each on 4 vCPUs (Intel Xeon), summing to 16 s.", "Its runs, timed or not, include those on the perfect crystal, and any on an element, but not those behind its hull of competing phases."]}}